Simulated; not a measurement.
{"film": "amorphous Ga–Zn oxide (Ga:Zn = 1:2)", "defect": "one added H", "method": "Plane-wave PAW DFT in VASP 6.6.1, with the potentials In_d, Ga_d_GW, Zn, O and H, at 450 eV, in a periodic amorphous cell of about 72 metal atoms, made self-consistent at the one k-point (¼, ¼, ¼). Each run begins with a rough one in PBEsol, which in a charged cell gives a BRMIX warning, as it starts from neutral atoms. Every run is a single point at a structure that r²SCAN relaxed in our DFT code, in a cell that a learned potential had quenched. A defect's structure is a minimum from a search about one site. It needn't be the lowest there, nor its charge the stable one. The cell has one defect for about 100 O, and a uniform background cancels any charge. Its O are matched to the perfect film's by the least movement, which also names any vacant site, and a distance from the defect is from the nearest of that site and its H. The O K edge is the absorption of X-rays by one O's 1s electron, in the dipole approximation, as the mean of three polarisations. The cell is made self-consistent, without spin, with a whole 1s electron or half of one taken from that O and from the cell, in the meta-GGA r²SCAN or LAK. With that density held, the empty levels are found at four special k-points. A line's energy is its level, plus the cost in total energy of the whole hole in the same functional, plus one constant for each method, which puts crystalline ZnO's highest peak at 537.6 eV, the median of seven published spectra, which span 1.1 eV. Lines are Gaussians, 1 eV wide at half height, and there are no vibrations or excitations of a second electron. Everything is for 528 to 548 eV. The edge is where the cross-section first reaches 0.25 Mb, the mean energy is weighted by it, and a peak is a maximum that stands out by 3% of the highest. An initial-state shift is the depth of r²SCAN's 1s level with no hole, less the mean in the perfect cell. For that, the levels of the half of the atoms that lie furthest from the defect are aligned with the perfect cell's. The O is the hydroxyl's, or at a vacancy the one within 4 Å whose level the vacancy changes most, up or down. It's compared with the O at the same site of the perfect film. A film's spectrum would be the mean over all its O. The initial-state shifts aren't corrected for the charged defect's periodic images or background. In, Ga and Zn count as bonded to O within 2.65, 2.35 and 2.5 Å, and to H within 2.45, 2.2 and 2.25, and H to O within 1.3.", "film's_making": "The film is modelled by 7 cubic, periodic and stoichiometric cells of 156 atoms, with no surface and no hydrogen of their own. A learned potential cooled each from a melt, at 30 K/ps from 1,900 to 700 K, at no pressure. Most compositions were cooled more slowly, but those like this one then tend to crystallise. 1 more of this film's cells was dropped for beginning to crystallise. r²SCAN relaxed the cells to zero pressure, though a cube keeps a shear stress of about 1 GPa, and aged them: it put a vacancy (neutral, and +2) or a proton at each O, or a hydride beside each metal atom, relaxed, undid that and relaxed again, and kept any form that was over 0.04 eV lower with no O–O or metal–metal bond. A wider search can still find lower ones. A sputtered or ALD film isn't made so, and its structure may differ.", "known_errors": "At three sites in r²SCAN with a whole hole, a 3×3×3 mesh in place of the four k-points changed the cross-section by 1% on average, and moved the edge and peaks by at most 0.1 eV, though a faint peak can come or go. No larger cell was tried, and no second code has repeated a spectrum.", "lab_check": "Six measured peaks of crystalline β-Ga₂O₃, In₂O₃ and Mg(OH)₂ were compared with our nearest ones. On the scale that we had fixed beforehand, from the highest peaks of ZnO and MgO, r²SCAN's with a whole hole were 1.0 eV off on average, or 30% of the peaks' spacing, which misses our bar of 15%. That matched different peaks of MgO, so after seeing the spectra we set the scale here on ZnO alone. On it the miss is 0.5 eV (15%) with a whole hole in either functional, which is no fresh test. Half a hole does as well on the oxides, but gives no separate first peak in the hydroxide. The heights weren't checked, and we found no measured spectrum of a film like these or of a defect.", "series": "O K edges: added H atoms in amorphous Ga–Zn oxide (Ga:Zn = 1:2)", "cell": {"name": "cell 2, site 134", "atoms_with_no_defect": "Ga24 Zn48 O84", "side_Å": 12.45, "film's_density_g/cm³": 5.14}, "charge": "+1", "hydrogen_is": "a hydroxyl", "atoms_within_4_Å_of_the_defect_or_described_below,_by_their_numbers_in_this_cell,_xyz_in_Å": "H 156: 0.00 0.00 0.00; O 138: -0.51 -0.50 0.65; O 91: 1.39 0.26 -1.43; Zn 60: 0.59 -1.38 1.97; Zn 64: -2.43 -0.17 1.14; Zn 24: -1.93 1.95 -0.63; O 145: -0.43 2.78 0.15; Ga 1: 0.16 0.42 -2.81; Ga 9: 2.42 -1.29 -1.41; O 78: -0.77 -1.18 -2.79; O 82: -0.96 1.86 -2.40; O 134: -3.11 0.40 -0.63; O 120: 0.98 1.57 2.69; Zn 63: -2.57 -1.14 -1.67; Zn 54: 2.63 1.73 -1.07; Zn 58: -0.27 -2.83 -1.80; O 76: 1.52 -2.84 -1.15; Zn 44: 2.73 0.78 1.95; O 114: -2.13 1.24 2.43; Ga 16: -0.06 2.93 1.89; O 122: 0.02 -3.16 1.56; O 94: 2.54 -1.10 2.23; Zn 42: -1.76 -3.05 0.99; O 135: -2.06 -2.88 -0.95; Zn 45: -0.71 0.67 3.61; Zn 57: 0.10 3.41 -1.61; O 141: 3.73 -0.85 -0.26; O 117: -0.65 -1.27 3.67; O 85: 3.27 2.16 0.68", "about_this_form": ["The film doesn't go back once this defect is undone, so its changes include a lasting rearrangement."], "O": "atom 138", "is": "a hydroxyl's O", "neighbours_(and_how_many_O_each_metal_has)": "Zn at 1.93 Å (4 O), Zn at 2.01 Å (4 O); H at 0.970 Å", "from_the_defect_Å": 0.97, "in_the_perfect_film": "Ga at 1.88 Å (4 O), Zn at 1.95 Å (4 O), Zn at 1.99 Å (4 O)", "moved_from_there_Å": 0.39, "initial-state_shift_in_r²SCAN_eV": -0.14, "of_which_the_change_from_the_perfect_film_eV": 0.38, "absorption_in_the_perfect_film": {"cross-section_in_Mb_at_every_0.5_eV_from_528_eV": {"r²SCAN, whole hole": "0.00 0.00 0.00 0.00 0.00 0.01 0.03 0.11 0.26 0.48 0.76 0.97 1.01 0.96 0.86 0.84 0.88 0.90 0.84 0.72 0.64 0.59 0.56 0.56 0.55 0.49 0.38 0.32 0.33 0.36 0.39 0.39 0.36 0.37 0.39 0.40 0.42 0.41 0.39 0.38 0.38", "r²SCAN, half a hole": "0.00 0.00 0.00 0.00 0.01 0.03 0.08 0.16 0.27 0.44 0.65 0.82 0.92 0.92 0.92 0.97 1.06 1.17 1.09 0.92 0.79 0.73 0.74 0.75 0.72 0.59 0.47 0.43 0.42 0.45 0.47 0.45 0.45 0.47 0.47 0.48 0.46 0.44 0.43 0.43 0.41", "LAK, whole hole": "0.00 0.00 0.00 0.00 0.00 0.01 0.04 0.12 0.28 0.50 0.76 0.94 0.98 0.95 0.86 0.83 0.87 0.87 0.79 0.68 0.62 0.57 0.55 0.54 0.53 0.48 0.37 0.31 0.32 0.34 0.37 0.36 0.35 0.36 0.38 0.38 0.40 0.40 0.39 0.38 0.37"}, "peaks_in_eV_(and_Mb)": {"r²SCAN, whole hole": "533.9 (1.01), 536.4 (0.90), 543.2 (0.39), 546.1 (0.42)", "r²SCAN, half a hole": "536.5 (1.17), 545.4 (0.48)", "LAK, whole hole": "534.0 (0.98), 536.3 (0.88), 546.2 (0.40)"}, "edge_eV": {"r²SCAN, whole hole": 531.98, "r²SCAN, half a hole": 531.92, "LAK, whole hole": 531.93}, "mean_energy_eV": {"r²SCAN, whole hole": 538.53, "r²SCAN, half a hole": 538.77, "LAK, whole hole": 538.48}}, "absorption_with_the_defect": {"cross-section_in_Mb_at_every_0.5_eV_from_528_eV": {"r²SCAN, whole hole": "0.00 0.00 0.00 0.00 0.00 0.00 0.00 0.01 0.02 0.06 0.15 0.30 0.49 0.71 0.81 0.85 0.88 0.97 1.16 1.27 1.15 1.02 1.04 0.95 0.79 0.67 0.60 0.52 0.39 0.32 0.31 0.34 0.39 0.41 0.37 0.34 0.38 0.41 0.43 0.44 0.42", "r²SCAN, half a hole": "0.00 0.00 0.00 0.00 0.00 0.00 0.00 0.02 0.04 0.09 0.15 0.25 0.40 0.50 0.55 0.58 0.62 0.71 0.87 1.04 1.10 1.11 1.13 1.18 1.21 1.14 1.04 0.83 0.62 0.50 0.46 0.49 0.52 0.47 0.43 0.44 0.48 0.49 0.49 0.47 0.46", "LAK, whole hole": "0.00 0.00 0.00 0.00 0.00 0.00 0.00 0.01 0.02 0.07 0.16 0.30 0.49 0.72 0.84 0.88 0.93 0.98 1.12 1.24 1.14 0.97 0.96 0.91 0.76 0.64 0.58 0.53 0.41 0.32 0.30 0.32 0.37 0.40 0.37 0.34 0.36 0.40 0.41 0.43 0.41"}, "peaks_in_eV_(and_Mb)": {"r²SCAN, whole hole": "537.5 (1.27), 544.3 (0.42)", "r²SCAN, half a hole": "539.9 (1.22), 543.9 (0.52)", "LAK, whole hole": "537.5 (1.24), 544.5 (0.40)"}, "edge_eV": {"r²SCAN, whole hole": 533.36, "r²SCAN, half a hole": 533.5, "LAK, whole hole": 533.34}, "mean_energy_eV": {"r²SCAN, whole hole": 539.39, "r²SCAN, half a hole": 540.11, "LAK, whole hole": 539.33}}, "change_from_the_perfect_film_eV": {"edge": {"r²SCAN, whole hole": 1.38, "r²SCAN, half a hole": 1.58, "LAK, whole hole": 1.42}, "mean energy": {"r²SCAN, whole hole": 0.86, "r²SCAN, half a hole": 1.34, "LAK, whole hole": 0.85}}, "run_times": ["r²SCAN ground state, with core levels and field gradients, in VASP, 2 runs (156 to 157 atoms): 499 to 510 s each on 16 vCPUs (AMD EPYC, Intel Xeon).", "r²SCAN single point with a core hole, and its absorption at that density, in VASP, 2 runs (156 to 157 atoms): 1,352 to 1,423 s each on 16 vCPUs (AMD EPYC, Intel Xeon).", "r²SCAN single point with half a core hole, and its absorption at that density, in VASP, 2 runs (156 to 157 atoms): 1,289 to 1,611 s each on 16 vCPUs (AMD EPYC, Intel Xeon).", "LAK single point with a core hole, and its absorption at that density, in VASP, 2 runs (156 to 157 atoms): 1,449 to 2,323 s each on 16 vCPUs (AMD EPYC, Intel Xeon).", "LAK ground state, with core levels and field gradients, in VASP, 2 runs (156 to 157 atoms): 324 to 815 s each on 16 vCPUs (Intel Xeon)."]}